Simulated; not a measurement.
{"formula": "CsTlRhF6", "space_group": "P312", "property": "magnetic ground state among collinear orders", "method": {"name": "r²SCAN", "program": "dft", "known_error": "On insulators without a U in our tests, it told rightly whether a magnet has a net moment or is an antiferromagnet in 124 of 135, missed measured ordered moments by 0.4 μB on average, and gave an order to 9 of 22 that really have none. Its competing phases and elements may have used any of our builds. Put on one zero, their energies agreed within 0.13 meV per atom in nine of ten, but about one magnetic run in fifty ended in another state."}, "notes": ["The moments are spins alone, and a site's is that within a sphere whose radius is about 0.4 of its atom's shortest bond. That holds only a third to three quarters of a 4d or 5d ion's spin.", "The values with spin–orbit coupling rest on a further run, with no atom moved and the spins started along c. All the others leave it out.", "The magnetic orders were compared without spin–orbit coupling, which is strong on Rh, and can change which is lowest."], "caution": "Some of these results are doubtful; see the notes after them.", "values": {"magnetic_order": "antiferromagnetic", "kind_of_order_is_decided_in_this_method": false, "net_moment_μB_per_formula_unit": 0.0, "site_moments_μB": {"Tl": [0.08, -0.08], "Rh": [0.4, -0.4], "F": [0.06, -0.06]}, "with_spin_orbit": {"sizes_of_spin_moments_μB": {"Rh": 0.39}}, "without_it_on_the_same_k_points": {"sizes_of_spin_moments_μB": {"Rh": 0.4}}, "list_of_orders": [{"order": "the ground state's order (spins opposed in all of the Rh–Rh pairs at 5.86 Å and none at 6.27 Å)", "energy_meV_per_magnetic_atom": -0.6}, {"order": "spins opposed in half of the Rh–Rh pairs at 5.86 Å and none at 6.27 Å", "energy_meV_per_magnetic_atom": -0.3}, {"order": "parallel spins", "energy_meV_per_magnetic_atom": 0}, {"order": "spins opposed in all of the Rh–Rh pairs at 5.86 Å and 1/3 at 6.27 Å", "energy_meV_per_magnetic_atom": 14.2}]}, "structure": {"cell": {"a": 6.274, "c": 5.856}, "sites": [["Cs", "1a", 0, 0, 0], ["Tl", "1d", "1/3", "2/3", 0.5], ["Rh", "1f", "2/3", "1/3", 0.5], ["F", "6l", 0.4126, 0.0786, 0.6866]], "relaxed_in": "r²SCAN", "starting_structure": "a calculated one from the Alexandria database"}, "ground_state": {"method": "r²SCAN", "program": "dft", "energy_above_hull_meV_per_atom": 60}, "notes_on_the_results": {"notes": ["By their coarse meshes of k-points, the list's energies can be several meV off.", "The magnetic order is undecided, since the lowest states are too close to rank with confidence. One of them has a net moment of 1.0 μB per formula unit, and the values are for another. Spins are opposed in all of the Rh–Rh pairs at 5.86 Å and in none at 6.27 Å. The spins form alternating (001) layers, 5.9 Å apart.", "This is the lowest state found from seven collinear starts. The list's distances and energies, per Rh, are from rougher runs with fewer k-points, on the structure relaxed from parallel spins. With the full k-points, and relaxed only where that promised a gain, this state lies 0.6 meV per Rh below parallel spins. Relaxing this order promised next to no gain, so its structure is the one to which the parallel start relaxed. The gap depends on the order: in r²SCAN and on the same k-points, another state, with a net moment of 1.0 μB per formula unit, has a gap that is 0.08 eV narrower. The list leaves out further states, from +27 up.", "Without a U, the gap in r²SCAN of a compound with moments on an open d shell can be several times too narrow."]}}